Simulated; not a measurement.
{"formula": "Ca6TeS4", "space_group": "Cmcm", "property": "electric field gradients and quadrupole couplings", "method": {"name": "r²SCAN+rVV10", "program": "dft", "known_error": "In our tests on 74 crystals, none a known magnet or with a U, 83 quadrupole couplings lay typically 10% from the measured ones, but small ones can be far off, and in four salts with nearly degenerate d orbitals Fe's Mössbauer splittings were mostly 1.6 to 3 times too large."}, "notes": ["The gradients are for atoms at rest. Vzz is the tensor's principal value of largest size. A coupling is the size of eQVzz/h, for the isotope's tabulated quadrupole moment Q (Stone, IAEA, INDC(NDS)-0833, 2021). A site's number counts its element's sites in the structure's order.", "Spin–orbit coupling is left out, which can move the gradients at and beside Te. In our tests it moved some heavy elements' by next to nothing, and Bi's in Bi₂Se₃ by over half.", "The remaining notes are on the crystal's structure and ground state.", "r²SCAN+rVV10 can give a metal moments that are too large, or that the real one lacks, and can choose the wrong order."], "caution": "Some of these results are doubtful; see the notes after them.", "values": {"sites": {"Ca1": {"Vzz_1e21_V_per_m2": -1.02, "asymmetry": 0.23, "isotope": "43Ca", "quadrupole_coupling_size_MHz": 1.0, "highest_NQR_line_MHz": 0.213}, "Ca2": {"Vzz_1e21_V_per_m2": 1.82, "asymmetry": 0.2, "isotope": "43Ca", "quadrupole_coupling_size_MHz": 1.79, "highest_NQR_line_MHz": 0.383}, "Ca3": {"Vzz_1e21_V_per_m2": 2.65, "asymmetry": 0.13, "isotope": "43Ca", "quadrupole_coupling_size_MHz": 2.62, "highest_NQR_line_MHz": 0.56}, "Ca4": {"Vzz_1e21_V_per_m2": -1.68, "asymmetry": 0.02, "isotope": "43Ca", "quadrupole_coupling_size_MHz": 1.66, "highest_NQR_line_MHz": 0.356}, "Te": {"Vzz_1e21_V_per_m2": -13.2, "asymmetry": 0.65}, "S1": {"Vzz_1e21_V_per_m2": -0.98, "asymmetry": 0.19, "Vzz_axis": "at 24° to its shortest bond (to Ca)", "isotope": "33S", "quadrupole_coupling_size_MHz": 1.64, "highest_NQR_line_MHz": 0.823}, "S2": {"Vzz_1e21_V_per_m2": -0.63, "asymmetry": 0.45, "Vzz_axis": "at 44° to its shortest bond (to Ca)", "isotope": "33S", "quadrupole_coupling_size_MHz": 1.06, "highest_NQR_line_MHz": 0.55}}}, "structure": {"cell": {"a": 4.076, "b": 13.34, "c": 20.496}, "sites": [["Ca", "4a", 0, 0, 0], ["Ca", "4c", 0, 0.1579, 0.25], ["Ca", "8f", 0, 0.2722, 0.5804], ["Ca", "8f", 0, 0.4643, 0.1602], ["Te", "4c", 0, 0.837, 0.25], ["S", "8f", 0, 0.0956, 0.1221], ["S", "8f", 0, 0.3635, 0.0434]], "relaxed_in": "r²SCAN+rVV10", "starting_structure": "a calculated one from the Alexandria database"}, "ground_state": {"method": "r²SCAN+rVV10", "program": "dft", "energy_above_hull_meV_per_atom": 85, "magnetic_order": "ferromagnetic", "kind_of_order_is_decided_in_this_method": false}, "notes_on_the_results": {"notes": ["The run for the nuclei lost most of the crystal's weak moments, so its values aren't those of the magnetic state.", "By Löwdin's projections, S1's p orbital along the axis of Vzz holds 1.65 electrons, and the two across it 1.64 each on average; S2's p orbital along the axis of Vzz holds 1.65 electrons, and the two across it 1.65 each on average. These counts move charge from anions to cations, so they compare only between sites with like neighbours, and to about 0.03 electron. In our tests an imbalance of under 0.2 electron followed the gradient poorly.", "At Ca1, Ca2, Ca3, Ca4 and Te, a coarser mesh of k-points may change the gradient by up to a quarter, or by 0.04 × 10²¹ V/m² where it is small.", "The remaining notes are on the crystal's structure and ground state.", "The magnetic order is undecided, since a rougher run with opposed spins, which are slight within the atomic spheres, ended near or below parallel spins and wasn't followed up."]}, "run_times": {"this_property": ["r²SCAN+rVV10 single point with electric field gradients, 2 runs (22 atoms, spin-polarised): 2.7 min (160 k-points) and 5.0 min (384 k-points) on 16 vCPUs (Intel Xeon).", "r²SCAN+rVV10 single point, 2 runs (22 atoms, 160 k-points, spin-polarised): 2.8 to 3.0 min each on 16 vCPUs (Intel Xeon).", "Together these used 3.6 vCPU-hours."]}}